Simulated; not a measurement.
{"material": "monolayer PtTe₂ on Td-WTe₂", "family": "contacts to monolayer semiconductors", "design": {"channel": "1T-PtTe2", "contact": "Td-WTe2", "face": null}, "system": "monolayer PtTe₂ on Td-WTe₂", "channel": "PtTe₂", "contact": "Td-WTe₂", "contact_structure": "Td, of 1T′ sheets", "contact_face": "(001)", "method": "One unstrained sheet on a slab of the contact, relaxed in r²SCAN+rVV10 by our DFT code, with 0.1 eV of Gaussian smearing, from a structure that the learned potential PET-MAD had chosen and relaxed. The free sheet's HSE06 band edges, with spin–orbit shifts from r²SCAN in VASP, are placed by the electrostatic potential at the sheet's innermost atoms. The values are the cells' weighted mean.", "check_against_measurements": {"summary": "Against published spectra of 18 monolayers on clean conductors (such as those of Bruix et al.), hole barriers were 0.20 eV off (root mean square, and 0.64 at worst), and the change from one channel to another 0.13 eV off, while three monolayer transistors' electron barriers (Xing et al. and Liu et al.) were 0.16 to 0.63 eV under the calculated ones. The change from one contact to another is much less sure: in those spectra it was 0.23 eV off, no better than predicting no change (0.20), and in devices, mostly of thicker flakes that were calculated as one sheet, it was 0.34 eV off against 0.42, a gain that rests on one laboratory's series, with only 5 of 14 large calculated changes measured at half their size or more. One more measured contact gave no result, as its relaxation didn't settle. A later comparison, with one spectrum each of MoSSe, WSSe, PtTe₂, phosphorene, arsenene and PbI₂ (such as that of Sakano et al.), was worse: their hole barriers were 0.38 eV off (0.73 for phosphorene), and a change of channel 0.41 eV, against 0.73 for predicting none. Beyond those, only the dichalcogenides of Mo and W, PtSe₂, InSe and GaSe were compared. The other properties, the metallic compounds and most of the other contacts weren't.", "properties": {"electron barrier": {"bar": "missed, with an error of 0.23 eV in a change of contact in spectra, against 0.20 for predicting no change, though it met the bar in devices and, over all the spectra, for a change of channel", "least_change_taken_as_resolved": "0.45 eV"}, "hole barrier": {"bar": "missed, with an error of 0.23 eV in a change of contact in spectra, against 0.20 for predicting no change, though it met the bar in devices and, over all the spectra, for a change of channel", "least_change_taken_as_resolved": "0.45 eV"}}, "failed": {"a barrier's change between two contacts, against spectra": "an error in a change of 0.23 eV, against a bar of 0.40 and 0.20 for predicting no change, though it beat that against devices"}}, "limits": "This is an ideal, clean and static contact to an undoped sheet, unlike a metal that is evaporated straight onto one. The free sheet's edges are moved rigidly, which leaves out the contact's screening of the gap and the mixing of their states. Barriers read from transistors can be far lower. Only pure Fe, Co and Ni have spin, and no charge density wave is looked for. The sheet can shift one thin slab's work function by up to about 0.3 eV.", "caution": "Some of these results are doubtful; see the notes after them.", "definitions": "The electron barrier is the sheet's conduction edge less the Fermi level, and the hole barrier the Fermi level less its valence edge. The spacing is between the two facing planes of atoms. The work of separation parts the two without letting either relax.", "free_sheet": {"structure": "1T", "lattice_A": [3.959, 3.959], "ionisation_energy_eV": 4.578, "electron_affinity_eV": 3.926}, "values": {"electron_barrier_eV": 0.857, "hole_barrier_eV": -0.206, "work_function_of_slab_underside_eV": 4.729, "vacuum_level_change_on_adding_sheet_eV": 0.055, "rigid_work_of_separation_J_per_m2": 0.251, "spacing_between_outer_planes_A": 3.578}, "cells": [{"contact_thickness": "2 layers", "contact_strains": [0.0199, -0.0154], "area_A2": 176.42, "weight": 1, "values": {"electron_barrier_eV": 0.857, "hole_barrier_eV": -0.206, "work_function_of_slab_underside_eV": 4.729, "vacuum_level_change_on_adding_sheet_eV": 0.055, "rigid_work_of_separation_J_per_m2": 0.251, "spacing_between_outer_planes_A": 3.578}, "largest_force_eV_per_A": 0.021, "structure_from_learned_potential": {"cell_A": [[-3.959, 13.713, 0.0], [-9.896, -10.285, 0.0], [0.0, 0.0, 31.882]], "symbols": ["Te", "Pt", "Te", "Te", "Pt", "Te", "Te", "Pt", "Te", "Te", "Pt", "Te", "Te", "Pt", "Te", "Te", "Pt", "Te", "Te", "Pt", "Te", "Te", "Pt", "Te", "Te", "Pt", "Te", "Te", "Pt", "Te", "Te", "Pt", "Te", "Te", "Pt", "Te", "Te", "Pt", "Te", "Te", "Te", "Te", "Te", "Te", "Te", "Te", "Te", "Te", "Te", "Te", "Te", "Te", "Te", "Te", "Te", "W", "W", "W", "W", "W", "W", "W", "W", "W", "W", "W", "W", "W", "W", "W", "W", "Te", "Te", "Te", "Te", "Te", "Te", "Te", "Te", "Te", "Te", "Te", "Te", "Te", "Te", "Te", "Te", "Te", "Te", "Te", "Te", "Te", "Te", "Te", "Te", "Te", "Te", "Te", "Te", "Te", "Te", "Te", "Te", "W", "W", "W", "W", "W", "W", "W", "W", "W", "W", "W", "W", "W", "W", "W", "W", "Te", "Te", "Te", "Te", "Te", "Te", "Te", "Te", "Te", "Te", "Te", "Te", "Te", "Te", "Te", "Te"], "positions_A": [[-14.545, -1.512, 24.853], [-14.541, 0.784, 23.44], [-12.55, -0.367, 22.042], [-16.538, 1.922, 24.845], [-16.529, 4.227, 23.451], [-14.564, 3.07, 22.047], [-18.513, 5.372, 24.87], [-18.495, 7.663, 23.45], [-16.53, 6.506, 22.023], [-12.551, 1.938, 24.854], [-12.566, 4.224, 23.423], [-10.585, 3.093, 21.988], [-14.536, 5.361, 24.872], [-14.537, 7.643, 23.434], [-12.576, 6.5, 21.981], [-16.505, 8.784, 24.882], [-16.508, 11.067, 23.445], [-14.529, 9.92, 22.02], [-10.593, 5.386, 24.836], [-10.587, 7.663, 23.387], [-8.607, 6.514, 21.988], [-12.553, 8.807, 24.831], [-12.551, 11.091, 23.399], [-10.59, 9.944, 21.955], [-14.52, 12.23, 24.848], [-14.53, 14.517, 23.418], [-12.552, 13.386, 21.972], [-6.631, 5.386, 24.853], [-6.62, 7.656, 23.394], [-4.62, 6.5, 21.994], [-8.604, 8.809, 24.802], [-8.599, 11.088, 23.366], [-6.599, 9.936, 21.966], [-10.564, 12.233, 24.811], [-10.577, 14.526, 23.403], [-8.587, 13.397, 21.975], [-12.552, 15.663, 24.842], [-12.566, 17.954, 23.421], [-10.572, 16.832, 22.022], [-4.761, -5.055, 18.63], [0.218, 0.105, 18.574], [-5.856, -1.696, 18.502], [-0.884, 3.465, 18.501], [-6.753, 1.766, 18.599], [-1.84, 6.961, 18.578], [-7.816, 5.144, 18.498], [-2.898, 10.321, 18.429], [-11.201, 6.099, 17.991], [-6.258, 11.269, 17.989], [-8.286, -4.27, 17.913], [-3.317, 0.874, 17.92], [-9.25, -0.754, 17.962], [-4.281, 4.378, 18.004], [-10.256, 2.573, 17.862], [-5.31, 7.729, 17.895], [-8.83, 6.852, 16.622], [-3.903, 12.022, 16.57], [-5.871, -3.644, 16.575], [-0.922, 1.517, 16.559], [-6.865, -0.023, 16.598], [-1.913, 5.126, 16.604], [-7.841, 3.2, 16.558], [-2.916, 8.354, 16.522], [-7.23, 9.172, 16.403], [-12.163, 4.023, 16.359], [-4.267, -1.315, 16.355], [-9.201, -6.472, 16.35], [-5.242, 2.295, 16.395], [-10.208, -2.839, 16.377], [-6.234, 5.513, 16.352], [-11.195, 0.384, 16.306], [-6.83, -5.729, 14.986], [-1.906, -0.562, 14.964], [-7.794, -2.223, 15.062], [-2.848, 2.931, 15.061], [-8.814, 1.126, 14.958], [-3.876, 6.256, 14.963], [-9.75, 4.652, 15.06], [-4.84, 9.8, 15.046], [-7.25, 7.215, 14.473], [-12.21, 2.075, 14.423], [-4.372, -3.126, 14.357], [-9.316, -8.264, 14.335], [-5.278, 0.356, 14.455], [-10.223, -4.795, 14.457], [-6.338, 3.715, 14.346], [-11.294, -1.428, 14.316], [-10.243, 6.328, 11.165], [-5.295, 11.47, 11.165], [-7.274, -3.957, 11.165], [-2.326, 1.186, 11.165], [-8.264, -0.529, 11.165], [-3.316, 4.614, 11.165], [-9.254, 2.9, 11.165], [-4.305, 8.042, 11.165], [-7.803, 8.889, 10.547], [-12.751, 3.747, 10.547], [-4.834, -1.395, 10.547], [-9.782, -6.538, 10.547], [-5.823, 2.033, 10.547], [-10.772, -3.11, 10.547], [-6.813, 5.461, 10.547], [-11.761, 0.319, 10.547], [-6.196, -5.502, 9.189], [-1.248, -0.36, 9.189], [-7.185, -2.074, 9.189], [-2.237, 3.068, 9.189], [-8.175, 1.354, 9.189], [-3.227, 6.496, 9.189], [-9.165, 4.782, 9.189], [-4.216, 9.925, 9.189], [-7.81, -7.826, 8.971], [-2.862, -2.683, 8.971], [-8.8, -4.397, 8.971], [-3.852, 0.745, 8.971], [-9.79, -0.969, 8.971], [-4.842, 4.173, 8.971], [-10.779, 2.459, 8.971], [-5.831, 7.602, 8.971], [-8.182, 6.923, 7.602], [-13.13, 1.78, 7.602], [-5.213, -3.362, 7.602], [-10.162, -8.504, 7.602], [-6.203, 0.066, 7.602], [-11.151, -5.076, 7.602], [-7.193, 3.495, 7.602], [-12.141, -1.648, 7.602], [-7.726, -5.944, 7.0], [-2.778, -0.802, 7.0], [-8.716, -2.516, 7.0], [-3.768, 2.626, 7.0], [-9.705, 0.912, 7.0], [-4.757, 6.055, 7.0], [-10.695, 4.34, 7.0], [-5.747, 9.483, 7.0]]}, "structure_after_dft": {"cell_A": [[-3.959, 13.713, 0.0], [-9.896, -10.285, 0.0], [0.0, 0.0, 31.882]], "symbols": ["Te", "Pt", "Te", "Te", "Pt", "Te", "Te", "Pt", "Te", "Te", "Pt", "Te", "Te", "Pt", "Te", "Te", "Pt", "Te", "Te", "Pt", "Te", "Te", "Pt", "Te", "Te", "Pt", "Te", "Te", "Pt", "Te", "Te", "Pt", "Te", "Te", "Pt", "Te", "Te", "Pt", "Te", "Te", "Te", "Te", "Te", "Te", "Te", "Te", "Te", "Te", "Te", "Te", "Te", "Te", "Te", "Te", "Te", "W", "W", "W", "W", "W", "W", "W", "W", "W", "W", "W", "W", "W", "W", "W", "W", "Te", "Te", "Te", "Te", "Te", "Te", "Te", "Te", "Te", "Te", "Te", "Te", "Te", "Te", "Te", "Te", "Te", "Te", "Te", "Te", "Te", "Te", "Te", "Te", "Te", "Te", "Te", "Te", "Te", "Te", "Te", "Te", "W", "W", "W", "W", "W", "W", "W", "W", "W", "W", "W", "W", "W", "W", "W", "W", "Te", "Te", "Te", "Te", "Te", "Te", "Te", "Te", "Te", "Te", "Te", "Te", "Te", "Te", "Te", "Te"], "positions_A": [[-14.559, -1.521, 24.83], [-14.551, 0.778, 23.443], [-12.565, -0.375, 22.067], [-16.552, 1.919, 24.822], [-16.534, 4.22, 23.442], [-14.574, 3.059, 22.048], [-18.522, 5.369, 24.832], [-18.504, 7.654, 23.426], [-16.536, 6.497, 22.02], [-12.558, 1.937, 24.83], [-12.571, 4.215, 23.406], [-10.592, 3.076, 21.989], [-14.537, 5.356, 24.835], [-14.544, 7.636, 23.418], [-12.576, 6.497, 21.989], [-16.517, 8.769, 24.845], [-16.518, 11.058, 23.444], [-14.537, 9.92, 22.03], [-10.597, 5.372, 24.802], [-10.594, 7.654, 23.388], [-8.622, 6.512, 21.991], [-12.563, 8.795, 24.809], [-12.559, 11.081, 23.401], [-10.602, 9.936, 21.968], [-14.527, 12.221, 24.829], [-14.539, 14.506, 23.416], [-12.567, 13.37, 21.984], [-6.638, 5.378, 24.81], [-6.627, 7.649, 23.381], [-4.628, 6.497, 21.997], [-8.608, 8.802, 24.775], [-8.607, 11.08, 23.361], [-6.604, 9.935, 21.976], [-10.57, 12.227, 24.785], [-10.585, 14.516, 23.39], [-8.591, 13.391, 21.989], [-12.558, 15.657, 24.808], [-12.573, 17.943, 23.401], [-10.581, 16.82, 22.012], [-4.808, -5.093, 18.453], [0.174, 0.056, 18.403], [-5.816, -1.675, 18.445], [-0.844, 3.48, 18.439], [-6.802, 1.727, 18.435], [-1.871, 6.918, 18.416], [-7.776, 5.165, 18.442], [-2.838, 10.35, 18.379], [-11.201, 6.047, 17.826], [-6.249, 11.215, 17.825], [-8.249, -4.23, 17.836], [-3.282, 0.914, 17.845], [-9.246, -0.806, 17.803], [-4.279, 4.336, 17.846], [-10.22, 2.613, 17.792], [-5.269, 7.779, 17.827], [-8.828, 6.74, 16.492], [-3.892, 11.901, 16.436], [-5.872, -3.544, 16.487], [-0.916, 1.606, 16.471], [-6.861, -0.133, 16.468], [-1.912, 5.02, 16.478], [-7.839, 3.294, 16.474], [-2.908, 8.456, 16.444], [-7.23, 9.073, 16.262], [-12.165, 3.926, 16.218], [-4.262, -1.215, 16.262], [-9.202, -6.367, 16.252], [-5.244, 2.196, 16.264], [-10.202, -2.944, 16.239], [-6.233, 5.626, 16.263], [-11.189, 0.49, 16.206], [-6.828, -5.683, 14.926], [-1.899, -0.525, 14.905], [-7.826, -2.266, 14.909], [-2.88, 2.89, 14.919], [-8.804, 1.17, 14.894], [-3.873, 6.308, 14.911], [-9.782, 4.611, 14.91], [-4.869, 9.751, 14.897], [-7.292, 7.187, 14.304], [-12.242, 2.051, 14.248], [-4.332, -3.094, 14.298], [-9.279, -8.232, 14.274], [-5.313, 0.329, 14.292], [-10.269, -4.826, 14.284], [-6.296, 3.752, 14.296], [-11.255, -1.4, 14.259], [-10.243, 6.328, 11.272], [-5.295, 11.47, 11.272], [-7.274, -3.957, 11.272], [-2.326, 1.186, 11.272], [-8.264, -0.529, 11.272], [-3.316, 4.614, 11.272], [-9.254, 2.9, 11.272], [-4.305, 8.042, 11.272], [-7.803, 8.889, 10.645], [-12.751, 3.747, 10.645], [-4.834, -1.395, 10.645], [-9.782, -6.538, 10.645], [-5.823, 2.033, 10.645], [-10.772, -3.11, 10.645], [-6.813, 5.461, 10.645], [-11.761, 0.319, 10.645], [-6.196, -5.502, 9.31], [-1.248, -0.36, 9.31], [-7.185, -2.074, 9.31], [-2.237, 3.068, 9.31], [-8.175, 1.354, 9.31], [-3.227, 6.496, 9.31], [-9.165, 4.782, 9.31], [-4.216, 9.925, 9.31], [-7.81, -7.826, 9.083], [-2.862, -2.683, 9.083], [-8.8, -4.397, 9.083], [-3.852, 0.745, 9.083], [-9.79, -0.969, 9.083], [-4.842, 4.173, 9.083], [-10.779, 2.459, 9.083], [-5.831, 7.602, 9.083], [-8.182, 6.923, 7.731], [-13.13, 1.78, 7.731], [-5.213, -3.362, 7.731], [-10.162, -8.504, 7.731], [-6.203, 0.066, 7.731], [-11.151, -5.076, 7.731], [-7.193, 3.495, 7.731], [-12.141, -1.648, 7.731], [-7.726, -5.944, 7.125], [-2.778, -0.802, 7.125], [-8.716, -2.516, 7.125], [-3.768, 2.626, 7.125], [-9.705, 0.912, 7.125], [-4.757, 6.055, 7.125], [-10.695, 4.34, 7.125], [-5.747, 9.483, 7.125]]}}], "notes_on_the_results": {"notes": ["a negative hole barrier means that there is none, and its size is overstated, by up to 0.33 eV, since in the slab's own method, which has no spin–orbit coupling, that band begins to fill so much later"]}, "run_times": ["starting structure from the learned potential PET-MAD (135 atoms): 58 s on 16 vCPUs (Intel Xeon).", "r²SCAN+rVV10 relaxation in our DFT code (135 atoms): 2,196 s on 60 vCPUs (AMD EPYC).", "r²SCAN+rVV10 single point in our DFT code (135 atoms): 567 s on 60 vCPUs (AMD EPYC).", "r²SCAN+rVV10 single points on the whole and its two parts in our DFT code (135 atoms): 241 s on 60 vCPUs (AMD EPYC)."]}